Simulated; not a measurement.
{"formula": "CsTmCdTe3", "space_group": "Cmcm", "property": "relaxed structure and ground state", "method": {"name": "PBEsol", "program": "VASP 6.6.1", "in_general": "The crystal is relaxed with density functional theory in VASP, a plane-wave PAW code, using PBEsol, a GGA functional, with spin. DFT starts from a learned potential's guess (PET-MAD or PET-OMat) where that lies near the starting structure, and from the starting structure too where the guess goes far. A few collinear magnetic orders are tried wherever a moment survives, and the relaxation keeps the starting symmetry unless such an order lowers it. All this is at 0 K, for perfectly ordered crystals, without zero-point energy, spin–orbit coupling, a Hubbard U or long-range dispersion forces. VASP gives the energies, forces and stresses, and our own optimiser moves the atoms and the cell, with the stress corrected for the finite cutoff.", "caveats": ["Tm's empty 4f level may really lie below the conduction band, and narrow the gap.", "Holding 4f in the core can leave false steps in formation energy against La and Lu, which keep it in the valence. We haven't measured them in PBEsol. A frozen 4f shell overstates the lanthanides' contraction. In our r²SCAN tests against measured cells, insulators' volumes were typically 2% too large with Pr or Nd and 1 to 2% too small with Dy to Tm, against 0.5% too large with Y, La or Lu.", "Spin–orbit coupling, which is left out, may narrow this gap. In our tests on 257 tellurides, pooled over methods from PBE and r²SCAN to hybrids and G₀W₀, it took 0.2 eV off the gap in the median, and up to 0.6.", "Our PAW files hold the 4f electrons of Tm in the core, as those of a trivalent ion, so its 4f moments and levels are left out unless a method treats that shell by name."]}, "notes": ["Tm is calculated as trivalent, with its 4f electrons held in the core, so their moment and levels are left out.", "Holding 4f in the core can leave false steps in formation energy against La and Lu, which keep it in the valence. We haven't measured them in PBEsol. A frozen 4f shell overstates the lanthanides' contraction. In our r²SCAN tests against measured cells, insulators' volumes were typically 2% too large with Pr or Nd and 1 to 2% too small with Dy to Tm, against 0.5% too large with Y, La or Lu. Tm's empty 4f level may really lie below the conduction band, and narrow the gap."], "values": {"volume_Å3_per_atom": 35.69, "density_g_per_cm3": 6.18, "formation_energy_eV_per_atom": -1.049, "band_gap_eV": 1.37, "least_direct_gap_eV": 1.4, "magnetic_order_without_4f_moments": "none"}, "structure": {"cell": {"a": 4.415, "b": 16.795, "c": 11.551}, "sites": [["Cs", "4c", 0, 0.2486, 0.25], ["Tm", "4a", 0, 0, 0], ["Cd", "4c", 0, 0.5389, 0.25], ["Te", "4c", 0, 0.9338, 0.25], ["Te", "8f", 0, 0.3776, 0.5432]], "relaxed_in": "PBEsol", "starting_structure": "a measured one from the Crystallography Open Database", "before_relaxation": {"space_group": "Cmcm", "cell": {"a": 4.457, "b": 16.824, "c": 11.696}, "sites": [["Cs", "4c", 0, 0.2519, 0.25], ["Tm", "4a", 0, 0, 0], ["Cd", "4c", 0, 0.5409, 0.25], ["Te", "4c", 0, 0.9363, 0.25], ["Te", "8f", 0, 0.3774, 0.5439]]}}, "measured": ["Measured at an unlisted temperature: a = 4.457 Å, b = 16.824 Å and c = 11.696 Å (Liu et al., Inorganic Chemistry, 2008; COD 4304180). The relaxed volume is 2.3% smaller. In the measured cell, the relaxed fractional coordinates put every atom within 0.06 Å of its measured place."], "notes_on_the_results": {"notes": ["Relaxed CsTmCdTe₃: space group Cmcm, 12 atoms in the primitive cell, 35.69 Å³ per atom, 6.18 g/cm³", "Neighbours: Cs has 8 Te (2 at 3.81, 4 at 3.88 and 2 at 4.02 Å). Tm has 6 Te (4 at 3.06 and 2 at 3.09 Å) [TmTe₆ octahedron, angles 85 to 95°]. Cd has 4 Te (2 at 2.77 and 2 at 2.83 Å) [CdTe₄ tetrahedron, angles 103 to 119°]. Te1 has 2 Cd at 2.83 Å, 2 Tm at 3.09 Å and 2 Cs at 3.81 Å. Te2 has 1 Cd at 2.77 Å, 2 Tm at 3.06 Å and 3 Cs (2 at 3.88 and 1 at 4.02 Å). The shortest Tm–Cd distance is 3.69 Å.", "Formation energy: −1.049 eV per atom, from bcc Cs (space group Im-3m), hcp Tm (space group P6_3/mmc), hcp Cd (space group P6_3/mmc) and trigonal Te (space group P3_121).", "Magnetism: no moments survive from a start with parallel spins. Tm's 4f moment is left out, since its 4f electrons are held in the core.", "Band gap (PBEsol): 1.37 eV, indirect, from Γ to the zone-boundary point k = (0, 1, 0). The least direct gap is 1.40 eV, at Γ. Spin–orbit coupling, which is left out, may narrow this gap. In our tests on 257 tellurides, pooled over methods from PBE and r²SCAN to hybrids and G₀W₀, it took 0.2 eV off the gap in the median, and up to 0.6. Here k is in the reciprocal axes of the conventional cell."]}, "run_times": {"this_calculation": ["VASP, PBEsol single point (12 atoms, 12 k-points, spin-polarised, light settings): 60 s on 16 vCPUs (AMD EPYC).", "The learned potential PET-OMat, finite-difference Hessian to precondition DFT's relaxation, 2 runs (12 atoms): 9 to 13 s each on 4 vCPUs (AMD EPYC).", "VASP, PBEsol relaxation, 2 runs (12 atoms): 98 s (12 k-points, 4 steps) and 3.2 min (81 k-points, 3 steps) on 16 vCPUs.", "VASP, PBEsol single point with band energies (12 atoms, 24 k-points, bands at 57 k-points): 2.8 min on 16 vCPUs (Intel Xeon).", "Together these used 2.3 vCPU-hours."]}}